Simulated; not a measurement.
{"formula": "La2Sc2Pt2O", "space_group": "I4/mmm", "property": "relaxed structure and formation energy", "method": {"name": "r²SCAN", "program": "dft", "known_error": "On alloys and other crystals with few anions or none in our tests, it missed measured formation enthalpies by 0.05 eV per atom and volumes by 1.5% on average. Its competing phases and elements may have used one too. Put on one zero, their energies agreed within 0.13 meV per atom in nine of ten, but about one magnetic run in fifty ended in another state."}, "notes": ["A learned potential took the relaxation's first steps, and DFT finished it. No distortion of lower symmetry was looked for, except any that an order of spins or orbitals brings, so the crystal may be unstable against one.", "The values with spin–orbit coupling rest on a further run, with no atom moved. All the others leave it out.", "The hull is built from a list of measured and predicted phases of these elements, in the same method. Most of those were relaxed by a learned potential and then loosely by DFT, which in a few left the potential's cell as it was.", "In our tests the cohesive energies of 22 transition metals missed by 0.4 eV per atom on average, and a compound carries its elements' errors in proportion.", "The states at the Fermi level are averaged over about 0.1 eV.", "The formation energy is relative to double hcp La, hcp Sc (ferromagnetic in r²SCAN, unlike the real metal; the moments lower that metal by about 40 meV per Sc atom), fcc Pt and O₂ molecules.", "Our list of phases has no other structure of this formula, so none was compared."], "structure": {"cell": {"a": 4.425, "c": 14.878}, "sites": [["La", "4e", 0, 0, 0.1798], ["Sc", "4c", 0, 0.5, 0], ["Pt", "4e", 0, 0, 0.3791], ["O", "2a", 0, 0, 0]], "relaxed_in": "r²SCAN", "before_relaxation": {"source": "a guess, made by putting other elements into another crystal's structure, and relaxing or resizing it with learned potentials", "space_group": "I4/mmm", "cell": {"a": 4.382, "c": 15.179}, "sites": [["La", "4e", 0, 0, 0.1763], ["Sc", "4c", 0, 0.5, 0], ["Pt", "4e", 0, 0, 0.3803], ["O", "2a", 0, 0, 0]]}}, "values": {"formation_energy_eV_per_atom": -1.735, "energy_above_hull_meV_per_atom": 0, "cohesive_energy_eV_per_atom": 6.04, "band_gap_eV": 0.0, "states_at_fermi_level_per_eV_per_atom": 0.64, "unenhanced_sommerfeld_coefficient_mJ_per_K2_per_mol_of_atoms": 1.5, "density_g_per_cm3": 8.82, "volume_Å3_per_atom": 20.81, "magnetic_order": "none", "formation_energy_with_spin_orbit_eV_per_atom": -1.735, "band_gap_with_spin_orbit_eV": 0.0, "states_at_fermi_level_with_spin_orbit_per_eV_per_atom": 0.7, "dimensions_of_bonding": 3, "is_polar": false, "nearest_neighbours_Å": {"Sc–O": 2.21, "La–O": 2.68, "Sc–Pt": 2.85}, "neighbours": {"La": "1 O at 2.68 Å, 5 Pt (1 at 2.96 and 4 at 3.25 Å), 4 Sc at 3.47 Å and 4 La at 3.76 Å", "Sc": "2 O at 2.21 Å (180° apart), 4 Pt at 2.85 Å, 4 Sc at 3.13 Å and 4 La at 3.47 Å", "Pt": "4 Sc at 2.85 Å and 5 La (1 at 2.96 and 4 at 3.25 Å)", "O": "4 Sc at 2.21 Å and 2 La at 2.68 Å [OSc₄La₂ octahedron]"}, "shortest_distances_of_other_pairs_Å": {"Pt–Pt": 3.6}, "lowest_mixture_of_other_formulas": [{"formula": "Sc4Pt2O", "space_group": "Fd-3m", "share_of_atoms": 0.455, "formation_energy_eV_per_atom": -1.799, "structure_is_by_analogy": true}, {"formula": "La4Pt3", "space_group": "R-3c", "share_of_atoms": 0.242, "formation_energy_eV_per_atom": -1.126, "structure_is_from": "Alexandria"}, {"formula": "La7Pt3", "space_group": "P6_3mc", "share_of_atoms": 0.173, "formation_energy_eV_per_atom": -0.844, "structure_is_from": "the Materials Project"}, {"formula": "LaScO3", "space_group": "Pnma", "share_of_atoms": 0.13, "formation_energy_eV_per_atom": -3.833, "structure_is_from": "the Materials Project"}], "energy_above_that_mixture_meV_per_atom": 0}, "notes_on_the_results": {"notes": ["The relaxed crystal is itself among the listed phases, one built by analogy with a form of La₂Sc₂Sn₂O.", "No lower state came from starting with parallel spins."]}, "run_times": {"relaxation_and_ground_state": ["The learned potential PET-MAD, first guess at the structure, which DFT may not use (7 atoms): 12 s on 4 vCPUs (AMD EPYC).", "r²SCAN single point, 5 runs (7 atoms): from 7 s (243 k-points, light settings) to 17 s (800 k-points) on 4 vCPUs (AMD EPYC), summing to 62 s.", "r²SCAN relaxation (7 atoms, 243 k-points, 6 steps): 17 s on 4 vCPUs (AMD EPYC).", "r²SCAN single point with band energies (7 atoms, 400 k-points, bands at 172 k-points): 23 s on 4 vCPUs (AMD EPYC).", "r²SCAN single point with density of states (7 atoms, 147 k-points, 1,176-point k-mesh for the density of states): 13 s on 4 vCPUs (AMD EPYC).", "r²SCAN+SOC single point with density of states (7 atoms, 147 k-points, 1,176-point k-mesh for the density of states): 20 s on 16 vCPUs (AMD EPYC).", "Together these used 14 vCPU-minutes."]}}